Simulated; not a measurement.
{"formula": "Ca2Rh5ZnSi2", "space_group": "P4/mbm", "property": "relaxed structure and formation energy", "method": {"name": "r²SCAN", "program": "dft", "known_error": "On alloys and other crystals with few anions or none in our tests, it missed measured formation enthalpies by 0.05 eV per atom and volumes by 1.5% on average. Its competing phases and elements may have used any of our builds. Put on one zero, their energies agreed within 0.13 meV per atom in nine of ten, but about one magnetic run in fifty ended in another state."}, "notes": ["A learned potential took the relaxation's first steps, and DFT finished it. No distortion of lower symmetry was looked for, except any that an order of spins or orbitals brings, so the crystal may be unstable against one.", "The hull is built from a list of measured and predicted phases of these elements, in the same method. Most of those were relaxed by a learned potential and then loosely by DFT, which in a few left the potential's cell as it was.", "In our tests the cohesive energies of 22 transition metals missed by 0.4 eV per atom on average, and a compound carries its elements' errors in proportion.", "The states at the Fermi level are averaged over about 0.1 eV.", "A label such as Rh1 counts that element's sites, in the structure's order.", "The formation energy is relative to fcc Ca, fcc Rh, hcp Zn and diamond Si.", "Our list of phases has no other structure of this formula, so none was compared."], "structure": {"cell": {"a": 9.965, "c": 3.168}, "sites": [["Ca", "4g", 0.1729, 0.6729, 0], ["Rh", "2c", 0, 0.5, 0.5], ["Rh", "8j", 0.0671, 0.208, 0.5], ["Zn", "2a", 0, 0, 0], ["Si", "4g", 0.3713, 0.8713, 0]], "relaxed_in": "r²SCAN", "before_relaxation": {"source": "a calculated one from the Alexandria database", "space_group": "P4/mbm", "cell": {"a": 10.011, "c": 3.222}, "sites": [["Ca", "4g", 0.1731, 0.6731, 0], ["Rh", "2c", 0, 0.5, 0.5], ["Rh", "8j", 0.067, 0.2083, 0.5], ["Zn", "2a", 0, 0, 0], ["Si", "4g", 0.3716, 0.8716, 0]]}}, "values": {"formation_energy_eV_per_atom": -0.777, "energy_above_hull_meV_per_atom": 17, "cohesive_energy_eV_per_atom": 4.99, "band_gap_eV": 0.0, "states_at_fermi_level_per_eV_per_atom": 0.35, "unenhanced_sommerfeld_coefficient_mJ_per_K2_per_mol_of_atoms": 0.82, "density_g_per_cm3": 7.56, "volume_Å3_per_atom": 15.73, "magnetic_order": "none", "dimensions_of_bonding": 3, "is_polar": false, "nearest_neighbours_Å": {"Rh–Si": 2.35, "Rh–Zn": 2.69, "Ca–Si": 2.8}, "neighbours": {"Ca": "3 Si (1 at 2.80 and 2 at 3.04 Å), 10 Rh (2 at 2.91, 4 at 3.06 and 4 at 3.10 Å) and 2 Ca at 3.17 Å", "Rh1": "4 Si at 2.41 Å, 4 Ca at 2.91 Å and 4 Rh at 2.99 Å", "Rh2": "2 Si at 2.35 Å (85° apart), 2 Zn at 2.69 Å, 6 Rh (1 at 2.99, 2 at 3.08 and 3 at 3.17 Å) and 4 Ca (2 at 3.06 and 2 at 3.10 Å)", "Zn": "8 Rh at 2.69 Å [cube]", "Si": "6 Rh (4 at 2.35 and 2 at 2.41 Å) and 3 Ca (1 at 2.80 and 2 at 3.04 Å)"}, "shortest_distances_of_other_pairs_Å": {"Zn–Zn": 3.17, "Si–Si": 3.17, "Ca–Zn": 3.69, "Zn–Si": 3.92}, "lowest_mixture_of_other_formulas": [{"formula": "CaRh3Si2", "space_group": "Imma", "share_of_atoms": 0.571, "formation_energy_eV_per_atom": -0.993, "structure_is_from": "our own calculations"}, {"formula": "Ca2Rh3Zn", "space_group": "R-3m", "share_of_atoms": 0.314, "formation_energy_eV_per_atom": -0.503, "structure_is_from": "Alexandria"}, {"formula": "Rh6Zn5Si", "space_group": "Immm", "share_of_atoms": 0.114, "formation_energy_eV_per_atom": -0.595, "structure_is_by_analogy": true}], "energy_above_that_mixture_meV_per_atom": 17}, "notes_on_the_results": {"notes": ["No lower state came from starting with parallel or opposed spins."]}, "run_times": {"relaxation_and_ground_state": ["The learned potential PET-MAD, first guess at the structure, which DFT may not use (20 atoms): 15 s on 4 vCPUs (AMD EPYC).", "r²SCAN single point, 6 runs (20 atoms): from 30 s (108 k-points, light settings) to 60 s (108 k-points, spin-polarised, light settings) on 4 vCPUs (Intel Xeon), summing to 4.2 min.", "r²SCAN single point, 5 runs: from 12 s (20 atoms, 288 k-points) to 41 s (40 atoms, 54 k-points, spin-polarised, light settings) on 16 vCPUs, summing to 2.4 min.", "r²SCAN relaxation, 2 runs (20 atoms): 19 s (288 k-points, 5 steps) and 27 s (126 k-points, 6 steps) on 16 vCPUs.", "r²SCAN single point with band energies (20 atoms, 144 k-points, bands at 102 k-points): 27 s on 16 vCPUs (Intel Xeon).", "Together these used 75 vCPU-minutes."]}}